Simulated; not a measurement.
{"formula": "SnSe5", "space_group": "C2/m", "property": "surface energy and band edges", "of": {"face": "(1 0 0)", "termination": "2 Se, with SnSe at 1.58 Å beneath it as cut"}, "method": {"name": "r²SCAN+rVV10 on a slab, with HSE06 for the band edges that are marked so", "program": "dft", "known_error": "In our tests on ten faces, ionisation energies were on average 0.4 eV off in HSE06 and 0.8 in r²SCAN, and up to 1.1 and 1.7 too low (MgO), and seven faces' affinities 0.3 and 0.4 eV off on average, and up to 0.9 and 1.2; the surface energy is untested."}, "notes": ["Layers, chains or molecules can stay where the learned potential left them, with forces under the limit, so the outer atoms' moves are unsure.", "The cut breaks no bond between nearest neighbours.", "The slab is bare and stoichiometric. A learned potential (PET-OMat) chose its cut and starting positions, from which r²SCAN+rVV10 relaxed it, with its middle held. A reconstruction may have been missed.", "The values leave out spin–orbit coupling."], "caution": "The crystal's structure or ground state is in some doubt; see the notes after the results.", "structure": {"cell": {"a": 12.601, "b": 3.793, "c": 6.462, "beta": 100.25}, "sites": [["Sn", "2a", 0, 0, 0], ["Se", "2d", 0, 0.5, 0.5], ["Se", "4i", 0.127, 0, 0.3845], ["Se", "4i", 0.372, 0, 0.1244]], "relaxed_in": "r²SCAN+rVV10", "starting_structure": "a calculated one from the Open Quantum Materials Database", "slab": {"atoms": 24, "thickness_A": 24.8, "surface_cell": {"a": 3.79, "b": 6.46, "gamma": 90.0}}}, "values": {"surface_energy_J_per_m2": 0.16, "cleavage_energy_meV_per_A2": 20.4, "ionisation_energy_eV": 5.9, "electron_affinity_eV": 5.41, "ionisation_energy_hse06_eV": 6.03, "electron_affinity_hse06_eV": 5.26, "gap_at_face_eV": 0.49, "tensile_surface_stress_averaged_over_directions_N_per_m": 0.1, "outer_atoms_move_out_from_slab_middle_A": {"Se": -0.01}}, "ground_state": {"method": "r²SCAN+rVV10", "program": "dft", "energy_above_hull_meV_per_atom": 102, "magnetic_order": "none"}, "notes_on_the_results": {"notes": ["The remaining notes are on the crystal's structure and ground state.", "The crystal's relaxation began in space group P-1 with 6 atoms in the primitive cell, and ended within 0.03 Å of the higher symmetry of space group C2/m.", "In r²SCAN+rVV10, a gap as narrow as this crystal's is often half the real one, or less."]}, "run_times": {"this_property": ["The learned potential PET-OMat, first guess at the structure, which DFT may not use (6 atoms): 8 s on 4 vCPUs (Intel Xeon).", "The learned potential PET-OMat, screening and relaxations of candidate slabs, 3 runs (at most 128 atoms): from 66 s (1 face) to 3.2 min (15 faces) on 16 vCPUs (AMD EPYC), summing to 6.3 min.", "r²SCAN+rVV10 relaxation in a fixed cell, 6 runs (cell with vacuum): from 20 s (24 atoms, 24 k-points, 2 steps) to 2.9 min (42 atoms, 12 k-points, 14 steps) on 16 vCPUs, summing to 6.7 min.", "r²SCAN+rVV10 single point, 17 runs: from 7 s (6 atoms, 240 k-points) to 2.7 min (42 atoms, 75 k-points, cell with vacuum) on 16 vCPUs, summing to 14 min.", "r²SCAN+rVV10 single point with band energies, 3 runs (cell with vacuum): from 48 s (24 atoms, 40 k-points, bands at 35 k-points) to 2.0 min (42 atoms, 24 k-points, bands at 26 k-points) on 16 vCPUs (AMD EPYC), summing to 3.7 min.", "r²SCAN+rVV10 single point with band energies, 2 runs (6 atoms, bands at 1 k-point): 10 s (96 k-points) and 12 s (128 k-points) on 4 vCPUs (AMD EPYC).", "HSE06 single point with band energies (6 atoms, 96 k-points, bands at 10 k-points): 26 s on 16 vCPUs (AMD EPYC).", "HSE06 single point, 3 runs (cell with vacuum): from 61 s (18 atoms, 15 k-points) to 3.9 min (30 atoms, 10 k-points) on 16 vCPUs (AMD EPYC), summing to 6.0 min.", "Together these used 9.9 vCPU-hours.", "These runs were for 4 cuts of its faces together."]}}